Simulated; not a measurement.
{"formula": "LiErSe2", "space_group": "R-3m", "property": "elastic stiffness", "method": {"name": "r²SCAN, from the stresses under strains of about 1% with the atoms relaxed, at 0 K", "program": "our DFT code", "known_error": "In our tests of r²SCAN on semiconductors and insulators without moments, the bulk modulus was typically 6% from the measured one (167 crystals), and the shear modulus 4%, mostly too high (57)."}, "notes": ["The constants are the independent ones, in Voigt's notation, with x along a and y in the plane of a and b.", "The first three moduli are a polycrystal's, as Hill's means of Reuss's and Voigt's bounds, and they give the sound speeds and the Debye temperature. The hydrostatic bulk modulus is a single crystal's, in the limit of zero pressure. The minimum conductivity is Cahill's estimate of what vibrations alone would carry in the same solid fully disordered, at high temperature, and isn't the crystal's.", "An elastically stable crystal can still have unstable vibrations.", "With 4f held in the core, any softening from those electrons' order or their response to a strain is left out. In our tests on 19 such crystals of trivalent lanthanides, eight of them elements, the bulk modulus was typically 4% from the measured one.", "The remaining notes are on the crystal's structure and ground state.", "Er is calculated as trivalent, with its 4f electrons held in the core, so their moment and levels are left out. Its PAW file is pslibrary's, regenerated with an added f projector that was set by agreement with VASP.", "The gap in r²SCAN is usually too narrow, but the 4f levels that are left out, above all Pr's and Tb's, can really lie inside a wide gap, and make the real one narrower still."], "caution": "The crystal's structure or ground state is in some doubt; see the notes after the results.", "values": {"bulk_modulus_GPa": 45.7, "shear_modulus_GPa": 28.6, "young_modulus_GPa": 71.0, "poisson_ratio": 0.24, "elastically_stable": true, "elastic_constants_GPa": {"C11": 106, "C12": 27.6, "C13": 20.4, "C33": 71.9, "C44": 20.0, "C14": -3.0}, "density_g_per_cm3": 6.09, "hydrostatic_bulk_modulus_GPa": 44.7, "bulk_modulus_bounds_GPa": [44.7, 46.7], "shear_modulus_bounds_GPa": [27.0, 30.2], "universal_anisotropy_index": 0.62, "bulk_over_shear_modulus": 1.6, "young_moduli_along_x_y_z_GPa": [94.6, 94.6, 65.7], "linear_compressibilities_along_x_y_z_per_TPa": [5.88, 5.88, 10.6], "longitudinal_sound_speed_km_per_s": 3.71, "transverse_sound_speed_km_per_s": 2.17, "mean_sound_speed_km_per_s": 2.4, "debye_temperature_K": 253, "minimum_lattice_thermal_conductivity_W_per_m_K": 0.56}, "structure": {"cell": {"a": 4.019, "c": 19.422}, "sites": [["Li", "3a", 0, 0, 0], ["Er", "3b", 0, 0, 0.5], ["Se", "6c", 0, 0, 0.2498]], "relaxed_in": "r²SCAN", "starting_structure": "a calculated one from the Materials Project"}, "ground_state": {"method": "r²SCAN", "program": "our DFT code", "energy_above_hull_meV_per_atom": 0, "magnetic_order_without_4f_moments": "none"}, "notes_on_the_results": {"notes": ["The remaining notes are on the crystal's structure and ground state.", "Learned potentials relaxed some other structures of this formula and put them higher, and DFT didn't calculate them, so one may still be lower."]}, "run_times": {"this_property": ["Our DFT code, r²SCAN relaxation in a fixed cell for the elastic constants, 5 runs (4 atoms, 196 k-points): from 8 s (2 steps) to 16 s (3 steps) on 4 vCPUs (AMD EPYC), summing to 63 s."]}}